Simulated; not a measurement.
{"formula": "C12H4F6", "space_group": "C2/c", "property": "spin–orbit splittings at the band edges", "method": {"name": "r²SCAN with spin–orbit coupling", "program": "dft", "known_error": "In our tests on 11 semiconductors with no atom heavier than tellurium, r²SCAN's split-off energies were typically 5% under the measured ones (in Carrier and Wei, arXiv:cond-mat/0403409), while its gaps are usually too narrow, and its spin splittings have had only one test against measurement (Sakano et al., arXiv:1205.3005)."}, "notes": ["The bands, and so the gap, were made self-consistent with spin–orbit coupling, with no atom moved.", "The crystal has an inversion, which with time reversal keeps every level twofold, so no band's spins are split.", "Coordinates of k are in the reciprocal axes of the conventional cell.", "The remaining notes are on the crystal's structure and ground state.", "In a crystal of molecules, the gap in r²SCAN+rVV10 was typically 35 to 45% narrower than by G₀W₀ in our tests."], "structure": {"cell": {"a": 12.866, "b": 6.195, "c": 11.979, "beta": 110.64}, "sites": [["C", "8f", 0.0364, 0.0307, 0.2145], ["C", "8f", 0.0368, 0.197, 0.1362], ["C", "8f", 0.1014, 0.1977, 0.0654], ["C", "8f", 0.1082, 0.1405, 0.7184], ["C", "8f", 0.1678, 0.0187, 0.0729], ["C", "8f", 0.1744, 0.1524, 0.6494], ["H", "8f", 0.097, 0.328, 0.0039], ["H", "8f", 0.2281, 0.2893, 0.6545], ["F", "8f", 0.0332, 0.3623, 0.3744], ["F", "8f", 0.1131, 0.3032, 0.7934], ["F", "8f", 0.2276, 0.0086, 0.0011]], "relaxed_in": "r²SCAN+rVV10", "starting_structure": "a measured one from the Crystallography Open Database"}, "values": {"r²SCAN_gap_without_the_coupling_eV": 4.06, "r²SCAN_gap_with_the_coupling_eV": 4.06, "valence_top_at": "zone-boundary point k = (1, 0, 0)", "conduction_bottom_at": "near k = (0, 0.5, 0)", "valence_spin_splitting_meV": 0, "valence_spin_splitting_coefficient_α_eV_Å": 0, "conduction_spin_splitting_meV": 0, "conduction_spin_splitting_coefficient_α_eV_Å": 0}, "ground_state": {"method": "r²SCAN+rVV10", "program": "dft", "energy_above_hull_meV_per_atom": 293, "magnetic_order": "none"}, "notes_on_the_results": {"notes": ["Without the coupling, neither edge is a threefold level that lies clear of the other bands, so no split-off energy is given.", "The remaining notes are on the crystal's structure and ground state.", "Its volume ends 5% smaller than in the measured structure from which it began. The calculation leaves out thermal and zero-point expansion."]}, "run_times": {"this_property": ["r²SCAN single point (44 atoms, 24 k-points): 24 s on 4 vCPUs (Intel Xeon).", "r²SCAN single point (44 atoms, 100 k-points): 7 s on 16 vCPUs (AMD EPYC).", "r²SCAN single point with band energies, 2 runs (44 atoms, 24 k-points): 15 s (bands at 64 k-points) and 17 s (bands at 30 k-points) on 16 vCPUs.", "r²SCAN+SOC single point with band energies (44 atoms, 24 k-points, with a search for the band edges over many further k-points): 64 s on 16 vCPUs (Intel Xeon).", "Together these used 29 vCPU-minutes."]}}